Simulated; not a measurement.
{"formula": "MgSiO3", "space_group": "Pna2_1", "property": "relaxed structure and formation energy", "method": {"name": "r²SCAN", "program": "dft", "known_error": "On oxides and halides in our tests, it missed measured formation enthalpies by 0.07 eV per atom and volumes by 1% on average. Its competing phases and elements may have used any of our builds. Put on one zero, their energies agreed within 0.13 meV per atom in nine of ten, but about one magnetic run in fifty ended in another state."}, "notes": ["The hull is built from a list of measured and predicted phases of these elements, in the same method. Most of those were relaxed by a learned potential and then loosely by DFT, which in a few left the potential's cell as it was.", "A label such as Mg1 counts that element's sites, in the structure's order.", "The formation energy is relative to hcp Mg, diamond Si and O₂ molecules.", "The gap in r²SCAN is typically 20 to 30% too narrow, by our tests."], "caution": "Some of these results are doubtful; see the notes after them.", "values": {"formation_energy_eV_per_atom": -3.062, "energy_above_hull_meV_per_atom": 7, "cohesive_energy_eV_per_atom": 6.04, "band_gap_eV": 5.68, "gap_is_direct": true, "least_direct_gap_eV": 5.68, "density_g_per_cm3": 3.17, "volume_Å3_per_atom": 10.51, "magnetic_order": "none", "dimensions_of_bonding": 3, "is_polar": true, "nearest_neighbours_Å": {"Si–O": 1.59, "Mg–O": 1.98}, "neighbours": {"Mg1": "6 O at 2.00 to 2.16 Å [MgO₆ octahedron, angles 80 to 97°]", "Mg2": "6 O (5 at 1.98 to 2.24 and 1 at 2.67 Å) [MgO₆ octahedron, uneven bonds, angles 72 to 108°; 1 more O at 3.04 Å]", "Si1 and Si2": "4 O at 1.59 to 1.67 Å [SiO₄ tetrahedron, angles 100 to 118°]", "O1 and O3": "1 Si at 1.59 to 1.60 Å and 2 Mg at 1.98 to 2.05 Å", "O2 and O5": "1 Si at 1.61 to 1.62 Å and 3 Mg at 2.04 to 2.16 Å", "O4": "2 Si at 1.66 and 1.67 Å (132° apart) and 1 Mg at 2.67 Å", "O6": "2 Si at 1.65 and 1.67 Å (132° apart) and 1 Mg at 2.24 Å"}, "shortest_distances_of_other_pairs_Å": {"Mg–Si": 2.76, "Mg–Mg": 2.96, "Si–Si": 3.03}, "lowest_mixture_of_other_formulas": [{"formula": "Mg2SiO4", "space_group": "Pnma", "share_of_atoms": 0.7, "formation_energy_eV_per_atom": -3.079, "structure_is_from": "the Materials Project"}, {"formula": "SiO2", "space_group": "P3_221", "share_of_atoms": 0.3, "formation_energy_eV_per_atom": -3.021, "structure_is_from": "the Materials Project"}], "energy_above_that_mixture_meV_per_atom": 0}, "measured": ["Measured on MgSiO3 (enstatite, Pbca): band gap 8.8 eV (300 K, normal-incidence specular reflectance).", "Measured on MgSiO3 (orthoenstatite, Pbca): density 3.204 g/cm³ (calculated from X-ray cell).", "Measured on MgSiO3 (enstatite, Pbca): density 3.2 g/cm³ (298 K).", "Measured on MgSiO3 (orthorhombic): density 3.198 g/cm³ (single crystal, 298 K, X-ray density).", "Measured on MgSiO3 (α1): formation enthalpy -1548.9 kJ/mol, or -3.2107 eV/atom (298 K).", "Measured on MgSiO3 (enstatite, Pbca): formation enthalpy -1548.9 kJ/mol (298 K).", "Measured on MgSiO3 (α1): formation enthalpy -1548.9 kJ/mol (298 K).", "Measured on MgSiO3 (Pbca): volume 10.40 Å³/atom (diffraction).", "Measured on MgSiO3 (Pbca): volume 10.42 Å³/atom (diffraction)."], "structure": {"cell": {"a": 5.199, "b": 8.83, "c": 9.158}, "sites": [["Mg", "4a", 0.2191, 0.1528, 0], ["Mg", "4a", 0.2192, 0.5085, 0.0049], ["Si", "4a", 0.0678, 0.3383, 0.2988], ["Si", "4a", 0.1288, 0.8391, 0.2037], ["O", "4a", 0.0391, 0.9904, 0.1228], ["O", "4a", 0.0596, 0.3367, 0.1226], ["O", "4a", 0.1012, 0.496, 0.3794], ["O", "4a", 0.0757, 0.2948, 0.6489], ["O", "4a", 0.1177, 0.841, 0.3807], ["O", "4a", 0.2227, 0.7121, 0.859]], "relaxed_in": "r²SCAN", "before_relaxation": {"source": "a calculated one from the Alexandria database", "space_group": "Pna2_1", "cell": {"a": 5.295, "b": 8.955, "c": 9.274}, "sites": [["Mg", "4a", 0.2246, 0.1511, 0], ["Mg", "4a", 0.2259, 0.5061, 0.0012], ["Si", "4a", 0.0668, 0.3383, 0.2969], ["Si", "4a", 0.1158, 0.839, 0.204], ["O", "4a", 0.0392, 0.9914, 0.1219], ["O", "4a", 0.0621, 0.3378, 0.1209], ["O", "4a", 0.0938, 0.495, 0.3791], ["O", "4a", 0.0969, 0.2876, 0.6496], ["O", "4a", 0.108, 0.841, 0.3807], ["O", "4a", 0.2209, 0.7144, 0.8557]]}}, "notes_on_the_results": {"notes": ["DFT reaches this structure both by itself and after a learned potential has taken the relaxation's first steps. No distortion of lower symmetry was looked for, except any that an order of spins or orbitals brings, so the crystal may be unstable against one.", "Through its 6 O, Mg1 shares edges with 5 Mg, and corners with 6 Si. Through its 6 O, Mg2 shares edges with 3 Mg and 1 Si, and corners with 6 Si. Through its 4 O, Si1 shares an edge with 1 Mg, and corners with 5 Mg and 2 Si (Si–O–Si 132°). Through its 4 O, Si2 shares corners with 7 Mg and 2 Si (Si–O–Si 132°).", "The crystal lies 7 meV per atom above another structure of this formula, a measured one (COD 1548551) in space group P2_1/c. That structure has a formation energy of −3.069 eV per atom and 10.4 Å³ per atom, and is listed with 40 atoms in its primitive cell. On its own mesh of k-points, that structure's gap is 5.7 eV in r²SCAN.", "No moments survive from a start with parallel spins.", "The band gap is direct, at Γ."]}, "run_times": {"relaxation_and_ground_state": ["The learned potential PET-MAD, first guess at the structure, which DFT may not use (40 atoms): 16 s on 4 vCPUs (AMD EPYC).", "r²SCAN single point, 3 runs (40 atoms): from 17 s to 22 s (both of those: 24 k-points, spin-polarised) on 16 vCPUs (AMD EPYC), summing to 59 s.", "r²SCAN relaxation, 2 runs (40 atoms, 6 steps): 15 s (16 k-points) and 16 s (24 k-points) on 16 vCPUs (AMD EPYC).", "r²SCAN single point with band energies (40 atoms, 24 k-points, bands at 35 k-points): 17 s on 16 vCPUs (AMD EPYC).", "r²SCAN single point with band energies (40 atoms, 24 k-points, bands at 4 k-points): 25 s on 4 vCPUs (AMD EPYC).", "Together these used 31 vCPU-minutes."]}}